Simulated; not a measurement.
{"formula": "Ca5Sn2As6", "space_group": "Pbam", "property": "point defect", "of": {"defect": "Li on Ca's site", "site": ["Ca", "4g", 0.1234, 0.2396, 0]}, "method": {"name": "r²SCAN+rVV10 supercell at one k-point, searched from several starting structures in PBEsol, corrected for its size, and set against HSE06's band edges", "program": "VASP 6.6.1, with our DFT code for the band edges and the permittivity, and pydefect 0.10.1 for the correction", "known_error": "Twenty-four acceptors' levels were 0.26 eV from measured ones on average, and mostly too deep; formation energies were 0.5 eV off for Schottky and Frenkel pairs, nearly all in halides, and a like calculation of neutral oxygen vacancies was 0.8 eV off."}, "notes": ["Only the nearest neighbours are listed, so longer bonds may be left out."], "caution": "The crystal's structure or ground state is in some doubt; see the notes after the results.", "values": {"host_band_gap_eV": 0.8, "stable_charges": [0, -1], "transition_levels": [{"charges": "0/-1", "above_valence_band_eV": 0.01, "below_conduction_band_eV": 0.79, "kind": "shallow acceptor"}], "formation_energy_with_fermi_level_at_valence_band_top_eV": {"0": 0.61, "-1": 0.63}, "formation_energy_with_fermi_level_in_mid_gap_eV": 0.23, "growth_for_these_energies": {"favours_the_defect": "most", "chemical_potentials_from_elements_at_0_K_eV": {"Li": -1.08, "Ca": -2.58}, "in_equilibrium_with": ["solid CaSn₂As₂ (structure by analogy)", "solid CaAs₃ from the Materials Project", "solid Li₁₁SnAs₅ (structure by analogy)"]}}, "structure": {"cell": {"a": 11.806, "b": 13.577, "c": 4.124}, "sites": [["Ca", "2a", 0, 0, 0], ["Ca", "4g", 0.1234, 0.2396, 0], ["Ca", "4g", 0.128, 0.5656, 0], ["Sn", "4h", 0.2141, 0.8927, 0.5], ["As", "4g", 0.1259, 0.7982, 0], ["As", "4h", 0.0674, 0.3877, 0.5], ["As", "4h", 0.1693, 0.0808, 0.5]], "relaxed_in": "r²SCAN+rVV10", "starting_structure": "a calculated one from the Materials Project"}, "ground_state": {"method": "r²SCAN+rVV10", "program": "our DFT code", "energy_above_hull_meV_per_atom": 0, "magnetic_order": "none"}, "notes_on_the_results": {"notes": ["Charges from +1 to −1 were calculated, in a supercell of 78 atoms whose images lie 11.8 Å apart. There, at one mean-value k-point, away from Γ, VASP relaxed ten defect structures with PBEsol, and then, with r²SCAN+rVV10, the best at each charge that the defect held. A relaxation stops, often at its first step in the second functional, once it is predicted to gain under 4 meV more in the first or 8 meV in the second, and that gain is counted. One that runs out of steps may have up to 50 meV left. The size correction (after Kumagai and Oba) uses a static permittivity of 18 to 21 by axis. Of three sites it is on the one that is lowest at a charge of −1, by 0.07 and 0.12 eV in PBEsol. Its other charges were started only there, and on another site its levels may differ.", "Aligned by the mean electrostatic potential, HSE06's valence-band top lies 0.14 eV below r²SCAN+rVV10's, and its conduction-band bottom 0.13 eV above r²SCAN+rVV10's, whose gap is 0.53 eV with the supercell's settings. These values leave out spin–orbit coupling, which hardly changes the ground state's gap. Unless it is said below, a deep level stays put while those edges move, so its depth changes by that edge's shift.", "The level (0/−1) is shallow: no deeper state of its hole was found by a search that began in PBEsol, and a hydrogen-like model with a calculated band mass of 0.36 free-electron masses binds it by roughly 0.013 eV.", "At a charge of −1, it has 6 As at 2.86 to 3.10 Å, 2 Sn at 3.42 Å and 1 Ca at 3.51 Å, where Ca had 6 As at 2.96 to 3.06 Å, 2 Sn at 3.50 Å and 1 Ca at 3.56 Å.", "With the Fermi level less than 0.17 eV below the conduction-band bottom its energy is below zero, so it would form until it had pushed the Fermi level back.", "The remaining notes are on the crystal's structure and ground state.", "At its size, the gap in r²SCAN+rVV10 is typically 20 to 40% too narrow, by our tests, and can be under half the real one."]}, "run_times": {"this_property": ["Our DFT code, r²SCAN single point (26 atoms, 20 k-points): 49 s on 4 vCPUs (AMD EPYC).", "Our DFT code, r²SCAN single point (26 atoms, 72 k-points): 22 s on 16 vCPUs (AMD EPYC).", "Our DFT code, r²SCAN single point with band energies, 2 runs (26 atoms, 40 k-points): 20 s (bands at 21 k-points) and 45 s (bands at 75 k-points) on 16 vCPUs (AMD EPYC).", "Our DFT code, HSE06 single point with band energies (26 atoms, 24 k-points, bands at 7 k-points): 7.2 min on 32 vCPUs (AMD EPYC).", "Our DFT code, r²SCAN single point with band energies (26 atoms, 32 k-points, bands at 4 k-points): 47 s on 4 vCPUs (AMD EPYC).", "Our DFT code, r²SCAN DFPT Γ-point phonons, permittivity and Born charges with their ground state (26 atoms, 72 k-points, further k-points of its own for the field's response): 9.7 min on 16 vCPUs (AMD EPYC).", "pydefect, finite-size charge corrections, 9 runs: 2 to 3 s each on 4 vCPUs (AMD EPYC), summing to 19 s.", "Its runs, timed or not, include those on the perfect crystal, and any on an element, but not those behind its hull of competing phases."]}}